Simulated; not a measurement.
{"formula": "C9H10", "space_group": "P2_1/c", "property": "effective masses", "method": {"name": "r²SCAN+rVV10 without spin–orbit coupling or phonons, as the bare bands' conductivity masses, averaged over each edge's carriers at 300 K", "program": "The DFT code and BoltzTraP2 26.3.1"}, "notes": ["A carrier's mass is the harmonic mean over directions.", "The distance to the next band is the least at one k-point, among the states within 0.1 eV of the edge.", "Coordinates of k are in the reciprocal axes of the conventional cell.", "The remaining notes are on the crystal's structure and ground state.", "In a crystal of molecules, the gap in r²SCAN+rVV10 was typically 35 to 45% narrower than by G₀W₀ in our tests."], "caution": "Some of these results are doubtful; see the notes after them.", "structure": {"cell": {"a": 5.512, "b": 7.735, "c": 16.06, "beta": 106.83}, "sites": [["C", "4e", 0.0127, 0.1585, 0.0997], ["C", "4e", 0.0559, 0.2353, 0.2488], ["C", "4e", 0.0824, 0.7379, 0.3387], ["C", "4e", 0.2476, 0.0767, 0.1266], ["C", "4e", 0.2925, 0.1532, 0.2769], ["C", "4e", 0.3279, 0.2492, 0.4315], ["C", "4e", 0.3459, 0.5632, 0.0989], ["C", "4e", 0.3857, 0.0743, 0.2137], ["C", "4e", 0.4367, 0.1509, 0.3702], ["H", "4e", -0.0233, 0.2014, 0.7952], ["H", "4e", 0.0929, 0.6614, 0.4687], ["H", "4e", 0.1409, 0.1996, 0.4303], ["H", "4e", 0.2642, 0.6967, 0.8582], ["H", "4e", 0.2487, 0.5631, 0.0298], ["H", "4e", 0.2607, 0.4872, 0.1396], ["H", "4e", 0.3248, 0.0152, 0.0792], ["H", "4e", 0.2998, 0.1142, 0.9135], ["H", "4e", 0.4505, 0.2393, 0.4981], ["H", "4e", 0.4313, 0.5109, 0.2677]], "relaxed_in": "r²SCAN+rVV10", "starting_structure": "a measured one from the Crystallography Open Database"}, "values": {"electron_mass_mₑ": 2.5, "electron_masses_by_direction_mₑ": {"along c": 1.5, "normal to the bc plane": 2.6, "along b": 5.8}, "electron_density_of_states_mass_mₑ": 3.3, "effective_density_of_conduction_states_at_300_K_per_cm3": 1.5e+20, "conduction_bottom_at": "zone-boundary point k = (0.5, 0, 0)", "distance_to_the_next_conduction_band_eV": 0.0, "hole_mass_mₑ": 4.7, "hole_masses_by_direction_mₑ": {"along a": 2.2, "along b": 6.2, "normal to the ab plane": 33}, "hole_density_of_states_mass_mₑ": 6.5, "effective_density_of_valence_states_at_300_K_per_cm3": 4.2e+20, "valence_top_at": "near k = (0.46, 0, −0.55)", "distance_to_the_next_valence_band_eV": 0.0}, "ground_state": {"method": "r²SCAN+rVV10", "program": "dft", "energy_above_hull_meV_per_atom": 142, "magnetic_order": "none"}, "notes_on_the_results": {"notes": ["The valence band comes within 0.02 eV of its top at the zone-boundary point k = (0.5, 0, 0) too.", "The remaining notes are on the crystal's structure and ground state.", "Its volume ends 9% smaller than in the measured structure from which it began. The calculation leaves out thermal and zero-point expansion."], "on_the_method": {"known_error": "We have no test on crystals of molecules or on bands as narrow as its holes', whose masses depend strongly on the functional, and whose real carriers often hop as small polarons."}}, "run_times": {"this_property": ["r²SCAN+rVV10 single point with band energies, 7 runs (76 atoms, 16 k-points): from 4 s (bands at 2 k-points) to 87 s (bands at 255 k-points) on 16 vCPUs, summing to 6.2 min.", "BoltzTraP2, band interpolation and Boltzmann transport (76 atoms, 8 bands, 491 irreducible k-points): 9 s on 4 vCPUs (AMD EPYC).", "Together these used 1.7 vCPU-hours."]}}